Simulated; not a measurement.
{"formula": "CaTiVO5", "space_group": "C2/c", "property": "dielectric response", "method": {"name": "r²SCAN+U (U = 1.4 eV on Ti and 1 eV on V) finite displacements for the vibrations and the Born charges, by forces and Berry phases, and HSE06 perturbation theory for the electronic permittivity, at 0 K, in its magnetic order", "program": "dft", "known_error": "In our tests of this method on magnetic insulators in which HSE06 gave a value, most of them with a U, the electronic permittivity was typically 5% from the measured one (12 crystals, whose mean errors reached 10%), and the static one typically 7% (15, many measured at room temperature, whose mean errors reached 21%)."}, "notes": ["Perturbation theory here doesn't take r²SCAN with spin, so the electronic permittivity is HSE06's, on the same structure.", "The indices and the reflectance, at normal incidence, hold well below the gap and above the vibrations, and the polarisability is by Clausius and Mossotti's relation. A single permittivity is a mean over directions, and the single index and the reflectance follow from the mean electronic permittivity. The principal indices are listed lowest first, and the birefringence is their spread.", "Tensors have x along a and y in the plane of a and b, and a Born tensor is that of the atom at its site's listed position, with a row for each direction of the field. An element's sites are numbered in the structure's order.", "The listed frequencies are harmonic, at Γ and transverse, with each degenerate set given once. Stability away from Γ wasn't calculated.", "The remaining notes are on the crystal's structure and ground state.", "r²SCAN+U can choose the wrong magnetic order, or give one to a crystal that really has none.", "A U can give moments to a compound with one d electron that really has none, as it does the metal SrVO₃, and VO₂, whose ions really pair."], "caution": "Some of these results are doubtful; see the notes after them.", "structure": {"cell": {"a": 6.591, "b": 9.026, "c": 7.164, "beta": 112.54}, "sites": [["Ca", "4e", 0, 0.3231, 0.25], ["Ti", "4a", 0, 0, 0], ["V", "4e", 0, 0.6766, 0.25], ["O", "4e", 0, 0.0673, 0.25], ["O", "8f", 0.0999, 0.2045, 0.6036], ["O", "8f", 0.1833, 0.449, 0.9229]], "relaxed_in": "r²SCAN+U (U = 1.4 eV on Ti and 1 eV on V)", "starting_structure": "a calculated one from the Alexandria database"}, "values": {"static_permittivity": null, "electronic_permittivity": 4.68, "ionic_permittivity": null, "refractive_index": 2.16, "principal_refractive_indices": [2.107, 2.17, 2.213], "birefringence": 0.106, "reflectance_below_the_gap": 0.135, "electronic_polarisability_Å3_per_formula_unit": 12.9, "static_permittivity_tensor": null, "electronic_permittivity_tensor": [[4.44, 0, -0.04], [0, 4.71, 0], [-0.04, 0, 4.89]], "born_charges_e": [{"site": "Ca", "mean": 2.55, "tensor": [[2.58, 0, 0], [0, 2.81, 0], [-0.07, 0, 2.27]]}, {"site": "Ti", "mean": 6.64, "tensor": [[6.15, 0.75, -1.33], [0.98, 5.77, -0.04], [0.43, 0.47, 8.0]]}, {"site": "V", "mean": 4.37, "tensor": [[4.37, 0, 0.94], [0, 4.73, 0], [-0.18, 0, 4.0]]}, {"site": "O1", "mean": -3.3, "tensor": [[-2.13, 0, 1.78], [0, -2.16, 0], [1.64, 0, -5.6]]}, {"site": "O2", "mean": -2.49, "tensor": [[-2.09, 0.87, 0.62], [0.29, -3.14, -1.05], [0.25, -1.14, -2.23]]}, {"site": "O3", "mean": -2.64, "tensor": [[-3.39, -1.25, -1.31], [-1.33, -2.43, -0.99], [-1.16, -0.75, -2.1]]}], "infrared_active_frequencies_cm-1": [19, 99, 121, 136, 183, 197, 233, 244, 252, 256, 268, 285, 310, 337, 338, 399, 410, 410, 444, 542, 593, 676, 725, 794], "permittivity_that_each_adds": null, "other_optical_frequencies_cm-1": [56, 121, 135, 149, 193, 233, 235, 256, 314, 335, 342, 385, 396, 414, 454, 490, 618, 653, 701, 814, 867], "highest_polar_longitudinal_frequency_cm-1": 884}, "ground_state": {"method": "r²SCAN+U", "program": "dft", "energy_above_hull_meV_per_atom": 62, "magnetic_order": "ferromagnetic", "kind_of_order_is_decided_in_this_method": false}, "notes_on_the_results": {"notes": ["The static permittivity is too unsure to count as a result. A polar vibration, at 19 cm⁻¹, is too near zero to tell whether the crystal would distort, since for such a vibration a real frequency under 40 cm⁻¹ can't be told from an imaginary one. As calculated, the static permittivity would be 21.8 along b, and from 39.3 to 2887 in the plane of a and c, with a mean of 983. The polar vibrations' mean frequency, weighted by what each adds and taken over inverse squares, is only roughly 19 cm⁻¹.", "The lowest optical vibration's kinetic energy is 70% Ti and 22% O, and the highest one's 88% O and 12% V.", "Where the gap without exact exchange is narrow or closed, as it is here, HSE06's electronic permittivity can be far off.", "The structure's symmetry forbids piezoelectricity.", "For comparison, the crystal was relaxed again and calculated wholly in PBEsol, with a U of 2.4 eV on V. Its volume there is 1.0% smaller. Its gap on the k-mesh is then 0.30 eV. That gives a mean electronic permittivity of 6.34 and no firm static one, with the lowest vibration at 99i cm⁻¹. That relaxation, and any run in PBEsol with phonons or Berry phases, count in this record's times, but not in its values.", "The remaining notes are on the crystal's structure and ground state.", "The magnetic order is undecided, since the lowest states are too close to rank with confidence.", "The gap depends on the order: in r²SCAN+U and on the same k-points, another state, with opposed spins and no net moment, has a gap that is 0.40 eV wider."]}, "run_times": {"this_property": ["r²SCAN+U finite-difference Γ-point phonons with their ground state, 2 runs (16 atoms, spin-polarised): 7.4 min (192 k-points) and 75 min (768 k-points) on 16 vCPUs.", "r²SCAN+U single point with Berry-phase polarisation, 28 runs (16 atoms, 294 k-points, spin-polarised): 24 s to 2.2 min each on 16 vCPUs, summing to 40 min.", "HSE06 single point (16 atoms, 45 k-points, spin-polarised): 3.0 min on 16 vCPUs (Intel Xeon).", "HSE06 DFPT permittivity and Born charges with their ground state (16 atoms, 45 k-points, further k-points of its own for the field's response, spin-polarised): 9.1 min on 32 vCPUs (Intel Xeon).", "PBEsol+U single point, 4 runs (16 atoms, spin-polarised): from 10 s (30 k-points, light settings) to 22 s (48 k-points) on 4 vCPUs (Intel Xeon), summing to 60 s.", "PBEsol+U single point, 2 runs (16 atoms, spin-polarised): 24 s (245 k-points) and 32 s (240 k-points) on 16 vCPUs (Intel Xeon).", "PBEsol+U search for the lowest filling of the orbitals, 2 runs (16 atoms, 18 k-points, spin-polarised, light settings): 12 to 90 s each on 4 vCPUs (Intel Xeon).", "PBEsol+U relaxation (16 atoms, 100 k-points, spin-polarised, 6 steps): 16 s on 16 vCPUs (Intel Xeon).", "PBEsol+U single point with band energies, 2 runs (16 atoms, 245 k-points, spin-polarised): 28 s (bands at 10 k-points) and 36 s (bands at 190 k-points) on 16 vCPUs (Intel Xeon).", "PBEsol+U DFPT Γ-point phonons, permittivity and Born charges with their ground state (16 atoms, 245 k-points, further k-points of its own for the field's response, spin-polarised): 11 min on 16 vCPUs (Intel Xeon).", "Together these used 42 vCPU-hours."]}}